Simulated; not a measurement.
{"material": "amorphous Si₉₀Al₁₀ oxynitride with 67% N", "family": "silicate glasses and oxynitrides", "design": {"base": "Si", "second": "Al", "second_percent": 10, "third": null, "third_percent": 0, "fourth": null, "fourth_percent": 0, "nitrogen": 67}, "nominal_atomic_percent": {"Al": 4.06, "N": 39.77, "O": 19.59, "Si": 36.58}, "method": "One cell of this glass, which learned potentials quenched from the melt and DFT then relaxed. One cell's values scatter about the glass's. Springs kept the hot anions from pairing. So fast a quench leaves more disorder than a real glass has, and the composition may really crystallise or unmix. VASP then calculated the cells in r²SCAN+rVV10 at one k-point, without spin. A cell counts as relaxed if no force is over 0.15 eV/Å. A learned potential proposes how the ions follow a strain or a field, and directions in which it slides are pinned. That can leave one cell's modulus a fifth too high. The moduli are Voigt's averages, an upper bound. Neighbours are counted within 1.32 times the cation's usual distance to its three nearest anions, and their means are over the cations. The mean bond length averages each kind of bond's median. The formation energy is from the elements' crystals and molecules, whose runs had their own cutoff and k-meshes, with no correction. The electrons' responses are plain r²SCAN's. The spectrum is of independent electrons on a finer mesh, with the empty bands raised by HSE06's shift. Tauc's line is fitted where α is 30,000 to 200,000 per cm, and no gap is given where it ends well below the cells' lowest transitions. The index is at 633 nm, from ε∞ in a finite field, with that spectrum's dispersion.", "check_against_measurements": {"summary": "Against measurements on dense films and bulk glasses of oxides and oxynitrides, this method's mean error, and its root-mean-square error in a change, were: density 1% low and 5% (45 cases); Young's modulus 18% low and 21% (29 cases); index 1% high and 3% (34 cases); dielectric constant κ 3% low and 37% (76 cases); Tauc gap 13% low and 23% (31 cases, and 1 with no value). Over amorphous materials of all sorts, they were 1% high and 2% for 50 bond lengths, and 1% high and 13% for 53 coordination numbers. No formation energy or thermal conductivity was compared.", "properties": {"density": {"bar": "met", "least_change_taken_as_resolved": "12%"}, "Young's modulus": {"bar": "missed, with an error in a change of 21% (23% among films), against a bar of 11% and 64% for predicting no change", "least_change_taken_as_resolved": "26%"}, "refractive index": {"bar": "missed, with an error in a change of 4.1% among films, against a bar of 3.5% and 19% for predicting no change", "least_change_taken_as_resolved": "7%"}, "dielectric constant κ": {"bar": "missed, with an error in a change of 37% (45% among films), against a bar of 15% and 90% for predicting no change", "least_change_taken_as_resolved": "45%"}, "Tauc gap": {"bar": "missed, with an error in a change of 23%, against a bar of 9% and 39% for predicting no change", "least_change_taken_as_resolved": "26%"}, "mean bond length": {"bar": "missed, with an error in a change of 2.7% among films, against a bar of 2% and 22% for predicting no change", "least_change_taken_as_resolved": "4%"}, "mean coordination number": {"bar": "missed, with an error in a change of 13% (15% among films), against a bar of 10% and 69% for predicting no change", "least_change_taken_as_resolved": "17%"}}}, "atoms_in_the_cell": {"Al": 4, "N": 40, "O": 18, "Si": 36}, "density_g_per_cm3": 3.063, "youngs_modulus_gpa": 240.413, "mean_coordination": 4.0, "mean_bond_length_angstrom": 1.725, "formation_energy_ev_per_atom": -1.638, "bulk_modulus_gpa": 162.416, "shear_modulus_gpa": 95.913, "failures": [], "structure_from_the_learned_potential": {"cubic_cell_side_angstrom": 10.222, "positions_angstrom": {"Al": [[1.935, 6.922, 2.887], [5.314, 4.055, 5.951], [3.963, 1.213, 8.486], [1.718, 0.631, 10.021]], "N": [[7.051, 6.391, 3.813], [7.232, 5.918, 8.621], [2.872, 2.423, 7.503], [1.809, 7.538, 9.089], [5.895, 6.943, 6.35], [5.369, 2.103, 1.334], [8.161, 6.049, 1.155], [2.037, 5.417, 4.118], [1.442, 2.33, 0.484], [9.52, 5.45, 3.482], [4.398, 6.546, 8.63], [0.693, 2.921, 3.095], [5.245, 9.431, 1.524], [1.957, 8.67, 3.602], [8.752, 2.839, 4.292], [5.032, 8.17, 3.949], [2.4, 4.662, 9.557], [8.447, 1.941, 1.637], [5.547, 4.002, 7.793], [4.68, 5.176, 4.607], [8.138, 2.783, 7.105], [1.135, 7.318, 5.729], [0.294, 4.257, 5.827], [2.698, 1.022, 2.542], [10.001, 0.281, 3.146], [0.665, 6.872, 1.573], [3.318, 3.829, 2.239], [9.152, 8.239, 4.418], [0.445, 3.646, 8.416], [1.152, 9.452, 0.864], [5.749, 1.344, 8.053], [0.166, 9.061, 7.239], [7.478, 2.806, 9.77], [3.227, 8.279, 6.714], [2.453, 5.324, 7.119], [8.748, 6.637, 6.203], [0.187, 1.493, 6.754], [6.394, 4.153, 2.157], [2.228, 0.102, 8.247], [2.453, 0.337, 5.445]], "O": [[6.081, 2.601, 5.29], [3.59, 0.767, 10.209], [8.057, 8.867, 1.939], [3.31, 7.269, 1.881], [9.611, 0.82, 9.231], [7.301, 0.221, 10.205], [4.76, 0.658, 3.86], [5.04, 4.601, 0.066], [10.158, 4.433, 0.877], [5.667, 6.735, 1.703], [3.307, 2.85, 4.658], [7.975, 10.067, 7.353], [7.158, 4.727, 5.852], [9.464, 7.601, 9.653], [5.816, 9.828, 5.937], [7.278, 10.168, 3.893], [5.469, 8.975, 8.183], [6.883, 7.99, 10.059]], "Si": [[0.945, 3.821, 10.025], [10.107, 3.992, 4.19], [8.596, 6.596, 4.417], [1.483, 5.625, 5.755], [2.3, 8.692, 5.259], [4.392, 0.726, 1.434], [8.408, 1.403, 10.193], [9.475, 1.91, 3.008], [9.707, 5.711, 1.768], [1.323, 9.856, 2.545], [6.858, 9.195, 0.873], [9.519, 0.289, 7.619], [5.577, 6.66, 4.676], [8.016, 6.865, 9.875], [1.877, 1.156, 6.875], [0.711, 7.879, 0.223], [6.868, 5.793, 2.221], [4.828, 3.769, 1.44], [5.541, 5.291, 8.905], [5.782, 9.714, 4.364], [2.153, 3.877, 7.977], [6.339, 10.133, 7.428], [9.848, 3.124, 7.057], [1.854, 8.677, 7.822], [8.646, 9.431, 3.352], [7.587, 3.09, 5.485], [4.742, 7.72, 7.412], [6.711, 2.773, 8.207], [4.703, 7.919, 2.24], [2.733, 6.122, 8.714], [7.322, 6.063, 6.899], [6.995, 2.81, 1.264], [3.295, 1.244, 4.261], [3.359, 4.381, 3.902], [9.829, 7.96, 6.031], [2.016, 2.638, 2.042]]}}, "structure_relaxed_by_dft": {"cubic_cell_side_angstrom": 10.217, "positions_angstrom": {"Al": [[1.933, 6.92, 2.89], [5.315, 4.05, 5.942], [3.952, 1.23, 8.485], [1.701, 0.631, 10.004]], "N": [[7.044, 6.389, 3.813], [7.231, 5.901, 8.616], [2.864, 2.427, 7.493], [1.807, 7.532, 9.089], [5.893, 6.932, 6.351], [5.36, 2.102, 1.339], [8.158, 6.039, 1.154], [2.039, 5.424, 4.112], [1.427, 2.321, 0.484], [9.505, 5.439, 3.477], [4.401, 6.551, 8.633], [0.693, 2.912, 3.101], [5.242, 9.424, 1.514], [1.95, 8.665, 3.605], [8.749, 2.83, 4.293], [5.028, 8.171, 3.947], [2.399, 4.658, 9.55], [8.449, 1.944, 1.637], [5.538, 4.005, 7.781], [4.681, 5.17, 4.604], [8.13, 2.776, 7.106], [1.144, 7.322, 5.734], [0.303, 4.257, 5.822], [2.695, 1.014, 2.538], [9.998, 0.276, 3.143], [0.659, 6.873, 1.584], [3.307, 3.832, 2.23], [9.144, 8.234, 4.42], [0.44, 3.66, 8.407], [1.152, 9.446, 0.856], [5.736, 1.349, 8.055], [0.168, 9.064, 7.229], [7.473, 2.798, 9.768], [3.233, 8.274, 6.716], [2.456, 5.337, 7.118], [8.746, 6.629, 6.203], [0.185, 1.496, 6.742], [6.385, 4.151, 2.154], [2.225, 0.104, 8.239], [2.454, 0.337, 5.437]], "O": [[6.071, 2.59, 5.291], [3.578, 0.772, 10.201], [8.048, 8.857, 1.943], [3.305, 7.266, 1.88], [9.623, 0.825, 9.226], [7.314, 0.211, 10.191], [4.756, 0.66, 3.863], [5.038, 4.593, 0.06], [10.167, 4.433, 0.88], [5.662, 6.726, 1.706], [3.305, 2.853, 4.645], [7.97, 10.069, 7.352], [7.163, 4.718, 5.84], [9.464, 7.583, 9.646], [5.809, 9.81, 5.945], [7.277, 10.172, 3.897], [5.484, 8.968, 8.196], [6.88, 7.971, 10.055]], "Si": [[0.951, 3.815, 10.016], [10.103, 3.988, 4.189], [8.586, 6.588, 4.415], [1.489, 5.632, 5.751], [2.31, 8.698, 5.255], [4.392, 0.722, 1.421], [8.41, 1.403, 10.191], [9.471, 1.904, 3.012], [9.701, 5.707, 1.768], [1.323, 9.843, 2.539], [6.856, 9.185, 0.866], [9.515, 0.295, 7.609], [5.571, 6.657, 4.676], [8.013, 6.849, 9.866], [1.875, 1.157, 6.865], [0.712, 7.87, 0.227], [6.867, 5.787, 2.223], [4.822, 3.767, 1.438], [5.533, 5.289, 8.895], [5.778, 9.712, 4.368], [2.152, 3.886, 7.959], [6.331, 10.135, 7.432], [9.842, 3.124, 7.051], [1.848, 8.668, 7.818], [8.642, 9.425, 3.355], [7.583, 3.075, 5.485], [4.747, 7.725, 7.415], [6.702, 2.774, 8.205], [4.701, 7.916, 2.234], [2.739, 6.122, 8.717], [7.323, 6.052, 6.896], [6.99, 2.806, 1.269], [3.29, 1.246, 4.252], [3.358, 4.385, 3.891], [9.827, 7.953, 6.026], [2.008, 2.634, 2.04]]}}, "run_times": ["melt and quench on the learned potential PET-MAD-S 1.6 (with VASP's single points, to correct its pressure), 6 runs (98 to 101 atoms): 3,568 to 6,282 s each on 4 vCPUs (AMD EPYC, Intel Xeon).", "r²SCAN+rVV10 relaxation in VASP, 6 runs (98 to 101 atoms): 258 to 2,233 s each on 16 vCPUs (AMD EPYC).", "r²SCAN response to a field in VASP, 4 runs (101 atoms): 856 to 1,073 s each on 16 vCPUs (AMD EPYC).", "r²SCAN+rVV10 force constants in VASP, 4 runs (101 atoms): 381 to 895 s each on 16 vCPUs (AMD EPYC).", "r²SCAN+rVV10 elastic constants in VASP, 6 runs (98 to 101 atoms): 497 to 1,211 s each on 16 vCPUs (AMD EPYC, Intel Xeon).", "HSE06 levels in VASP, 4 runs (101 atoms): 73 to 126 s each on 16 vCPUs (AMD EPYC, Intel Xeon).", "r²SCAN optical spectrum in VASP, 4 runs (101 atoms): 332 to 552 s each on 16 vCPUs (AMD EPYC, Intel Xeon)."]}